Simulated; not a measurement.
{"formula": "Tb6PuO12", "space_group": "R-3", "property": "band gap", "method": {"name": "HSE06, without phonons or spin–orbit coupling", "program": "our DFT code", "known_error": "We have no test on such magnets, and in our tests on four magnetic dioxides of actinides HSE06 missed the measured gap by 0.3 eV on average."}, "notes": ["Real 4f levels can lie within the gap, and absorb light below it.", "HSE06 with spin–orbit coupling isn't set up here for magnets.", "Spin–orbit coupling, which is left out, splits a partly filled f shell, and may change this gap markedly.", "Coordinates of k are in the reciprocal axes of the conventional cell.", "The remaining notes are on the crystal's structure and ground state.", "Tb is calculated as trivalent, with its 4f electrons held in the core, so their moment and levels are left out. Its PAW file is pslibrary's, regenerated with an added f projector that was set by agreement with VASP.", "A partly filled 5f shell has several states in r²SCAN, and a calculation can end in one that is up to 0.1 eV per atom above the lowest, with another gap and another ranking of the magnetic orders.", "r²SCAN puts the filled 5f levels of plutonium too high and the empty ones too low, so the real gap may be much wider than r²SCAN's, as it was by 1.5 to 2 eV in our tests of three dioxides.", "r²SCAN can choose the wrong magnetic order, or give one to a crystal that really has none."], "caution": "Some of these results are doubtful; see the notes after them.", "structure": {"cell": {"a": 9.949, "c": 9.421}, "sites": [["Tb", "18f", 0.0398, 0.2528, 0.6417], ["Pu", "3a", 0, 0, 0], ["O", "18f", 0.032, 0.2218, 0.3992], ["O", "18f", 0.0393, 0.1952, 0.8878]], "relaxed_in": "r²SCAN", "starting_structure": "a calculated one from the Alexandria database"}, "values": {"band_gap_eV": 2.72, "gap_type": "direct", "valence_top_at": "zone-boundary point k = (0, 1, 0.5)", "conduction_bottom_at": "zone-boundary point k = (0, 1, 0.5)", "least_direct_gap_eV": 2.72, "band_gap_with_spin_orbit_eV": null}, "ground_state": {"method": "r²SCAN", "program": "our DFT code", "energy_above_hull_meV_per_atom": 0, "band_gap_eV": 0.74, "magnetic_order_without_4f_moments": "ferromagnetic", "kind_of_order_is_decided_in_this_method": false}, "notes_on_the_results": {"notes": ["Both edges belong to the majority spin.", "HSE06's state is the lower of two that were found with the d or f orbitals filled differently, by 21 meV per atom.", "The remaining notes are on the crystal's structure and ground state.", "Tb's filled 4f level can really lie above the anions' bands, and narrow the gap greatly. Tb₂O₃'s measured optical gap is 3.8 eV (quoted by Gillen et al., arXiv:1208.0503), while in our test HSE06 gave 5.1 with Tb's 4f shell frozen.", "The ground state's moments on plutonium are the spins alone, without the orbital moments that spin–orbit coupling brings. The real moments on plutonium, and their order, may be quite different, or they may vanish.", "The magnetic order is undecided, since the lowest states are too close to rank with confidence."]}, "run_times": {"this_property": ["Our DFT code, HSE06 single point with band energies, 2 runs (19 atoms, 54 k-points, bands at 3 k-points, spin-polarised): 11 to 36 min each on 16 vCPUs (Intel Xeon).", "Our DFT code, PBEsol+U single point, 2 runs (19 atoms, 3×3×3 k-mesh, spin-polarised): 24 to 44 s each on 4 vCPUs (Intel Xeon).", "Our DFT code, PBEsol+U search for the lowest filling of the orbitals (19 atoms, 3×3×3 k-mesh, spin-polarised, light settings): 9.5 min on 4 vCPUs (Intel Xeon).", "Together these used 13 vCPU-hours."]}}